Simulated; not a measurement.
{"formula": "Sr3Ca", "space_group": "I4/mmm", "property": "relaxed structure and formation energy", "method": {"name": "r²SCAN", "program": "dft", "known_error": "On alloys and other crystals with few anions or none in our tests, it missed measured formation enthalpies by 0.05 eV per atom and volumes by 1.5% on average. Its competing phases and elements may have used any of our builds. Put on one zero, their energies agreed within 0.13 meV per atom in nine of ten, but about one magnetic run in fifty ended in another state."}, "notes": ["A learned potential took the relaxation's first steps, and DFT finished it. No distortion of lower symmetry was looked for, except any that an order of spins or orbitals brings, so the crystal may be unstable against one.", "The hull is built from a list of measured and predicted phases of these elements, in the same method. Most of those were relaxed by a learned potential and then loosely by DFT, which in a few left the potential's cell as it was.", "The states at the Fermi level are averaged over about 0.1 eV.", "A label such as Sr1 counts that element's sites, in the structure's order.", "The formation energy is relative to fcc Sr (ferromagnetic in r²SCAN, unlike the real metal; the moments lower that metal by about 8 meV per Sr atom) and fcc Ca.", "The relaxed crystal is itself among the listed phases, one from the Materials Project."], "caution": "Some of these results are doubtful; see the notes after them.", "values": {"formation_energy_eV_per_atom": 0.015, "energy_above_hull_meV_per_atom": 23, "cohesive_energy_eV_per_atom": 1.85, "band_gap_eV": 0.0, "states_at_fermi_level_per_eV_per_atom": 0.84, "unenhanced_sommerfeld_coefficient_mJ_per_K2_per_mol_of_atoms": 1.97, "density_g_per_cm3": 2.36, "volume_Å3_per_atom": 53.22, "magnetic_order": "ferromagnetic", "kind_of_order_is_decided_in_this_method": false, "net_moment_μB_per_formula_unit": 0.73, "dimensions_of_bonding": 3, "is_polar": false, "nearest_neighbours_Å": {"Sr–Ca": 4.22, "Sr–Sr": 4.22}, "neighbours": {"Sr1": "8 Sr at 4.22 Å and 4 Ca at 4.22 Å [cuboctahedron]", "Sr2": "8 Sr at 4.22 Å and 4 Ca at 4.22 Å [cuboctahedron]", "Ca": "12 Sr at 4.22 Å [cuboctahedron]"}, "lowest_mixture_of_other_formulas": [{"formula": "Sr2Ca", "space_group": "P-3m1", "share_of_atoms": 0.75, "formation_energy_eV_per_atom": -0.01, "structure_is_from": "our own calculations"}, {"formula": "Sr", "share_of_atoms": 0.25}], "energy_above_that_mixture_meV_per_atom": 23}, "structure": {"cell": {"a": 5.973, "c": 11.933}, "sites": [["Sr", "2a", 0, 0, 0], ["Sr", "4d", 0, 0.5, 0.25], ["Ca", "2b", 0, 0, 0.5]], "relaxed_in": "r²SCAN", "before_relaxation": {"source": "a calculated one from the Alexandria database", "space_group": "I4/mmm", "cell": {"a": 5.901, "c": 11.798}, "sites": [["Sr", "2a", 0, 0, 0], ["Sr", "4d", 0, 0.5, 0.25], ["Ca", "2b", 0, 0, 0.5]]}}, "notes_on_the_results": {"notes": ["Another structure of this formula, one from the Materials Project in space group Pm-3m, lies 1 meV per atom below the crystal, which counts as a tie, and has nearly the same volume.", "The magnetic order is undecided, since the lowest states are too close to rank with confidence. DFT often gives a metal weak moments that the real one lacks, so this one's may not be real."]}, "run_times": {"relaxation_and_ground_state": ["The learned potential PET-MAD, first guess at the structure, which DFT may not use (4 atoms): 6 s on 4 vCPUs (AMD EPYC).", "r²SCAN single point, 9 runs: from 6 s (4 atoms, 200 k-points, light settings) to 23 s (8 atoms, 100 k-points, spin-polarised, light settings) on 4 vCPUs (Intel Xeon), summing to 2.1 min.", "r²SCAN single point (8 atoms, 128 k-points, spin-polarised, light settings): 11 s on 16 vCPUs (Intel Xeon).", "r²SCAN relaxation (4 atoms, 200 k-points, spin-polarised, 5 steps): 39 s on 4 vCPUs (Intel Xeon).", "r²SCAN relaxation, 2 runs (4 atoms, 1,024 k-points): 16 s (6 steps) and 39 s (spin-polarised, 5 steps) on 16 vCPUs (Intel Xeon).", "r²SCAN single point with band energies (4 atoms, 1,024 k-points, bands at 112 k-points, spin-polarised): 21 s on 16 vCPUs (Intel Xeon).", "Together these used 35 vCPU-minutes."]}}